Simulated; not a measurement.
{"formula": "Ba2FeOsO6", "space_group": "R-3m", "property": "orbital make-up of the electronic states", "method": {"name": "r²SCAN+U (U = 2.5 eV on Fe), with Löwdin's projections of the states", "program": "our DFT code", "known_error": "In our tests on eleven compounds of Cr to Ni, VASP's U, which acts on other orbitals than our DFT code's, gave the d states 1 to 9 points more of the valence edge, in one made the lowest empty state another band's, and moved the d states' centre up by up to 0.4 eV and the anion's p down by up to 0.6 in the five where those were compared, while another choice of orbitals often changes a share by 10 to 60% of itself."}, "notes": ["Our DFT code projects the states on free atoms' orbitals, made orthogonal by Löwdin's method, and our own script averages over energy, so counts and shares are approximate.", "A shell's centre is the mean energy of the middle 80% of its filled states, over all its element's atoms, and its marks are the means around their 10% and 90% points. Its count includes its share of the bonds, so a formally empty shell has one too.", "What a shell has below the lowest energy that is counted, as in the 2s bands of N, O and F, is left out, so its count can be short.", "Energies are from the valence-band top, and states are counted down to −12 eV, or −17 for Ba 5p. A shell may have gaps between its marks, so its centre is a mean and needn't be a level. Weight in a distant band can pull a mark far out, and the centre too.", "The U lowers the filled states of the shell that it acts on and raises the empty ones, so these figures depend on its size.", "The shares of the highest filled and the lowest empty state are means over any states that are degenerate with them. Those within 0.3 eV can differ, since a flatter band nearby can outweigh that state.", "The rest of the states lies in shells that aren't named, such as most elements' outer s, or in no orbital, as between the atoms. Most metals' empty p shells aren't projected on, so their neighbours' counts and shares take in part of that weight.", "The empty d shell of Ba is projected on for the shares, and not for the counts.", "The d shell of Ba is wide enough to take in part of the neighbours' states, so its weight in the filled states can be too high.", "These states are calculated without spin–orbit coupling, which would split Ba 5p and Os 5d.", "The remaining notes are on the crystal's structure and ground state.", "With spin–orbit coupling a gap in r²SCAN+U is usually too narrow, so it needn't be nearer the real one than the gap without.", "The magnetic orders were compared without spin–orbit coupling, which is strong on Os, and can change which is lowest.", "r²SCAN+U can choose the wrong magnetic order, or give one to a crystal that really has none."], "caution": "The crystal's structure or ground state is in some doubt; see the notes after the results.", "structure": {"cell": {"a": 5.771, "c": 28.448}, "sites": [["Ba", "6c", 0, 0, 0.1286], ["Ba", "6c", 0, 0, 0.2837], ["Fe", "6c", 0, 0, 0.4057], ["Os", "3a", 0, 0, 0], ["Os", "3b", 0, 0, 0.5], ["O", "18h", 0.1535, 0.8465, 0.4572], ["O", "18h", 0.1611, 0.8389, 0.0392]], "relaxed_in": "r²SCAN+U (U = 2.5 eV on Fe)", "starting_structure": "a calculated one from the Alexandria database"}, "values": {"filled_shells": {"Ba 5p": {"electrons_per_atom": 5.9, "centre_eV": -11.97, "lower_mark_eV": -12.2, "upper_mark_eV": -10.8}, "Fe 3d": {"electrons_per_atom": 5.7, "centre_eV": -6.47, "lower_mark_eV": -7.9, "upper_mark_eV": -2.5}, "Os 5d": {"electrons_per_atom": 5.2, "centre_eV": -4.72, "lower_mark_eV": -7.1, "upper_mark_eV": -0.3}, "O 2p": {"electrons_per_atom": 5.1, "centre_eV": -3.62, "lower_mark_eV": -6.5, "upper_mark_eV": -1.6}}, "shares_within_0.3_eV_of_the_valence_band_top_percent": {"O 2p": 48, "Os 5d": 44, "Fe 3d": 3, "Ba 5d": 2, "the rest": 2}, "shares_within_0.3_eV_of_the_conduction_band_bottom_percent": {"Os 5d": 64, "O 2p": 27, "Ba 5d": 5, "Fe 3d": 1, "the rest": 3}, "shares_of_the_highest_filled_state_percent": {"O 2p": 50, "Os 5d": 44, "Fe 3d": 3, "Ba 5d": 2, "the rest": 1}, "shares_of_the_lowest_empty_state_percent": {"Os 5d": 65, "O 2p": 23, "Ba 5d": 7, "Fe 3d": 1, "the rest": 4}, "other_spins_edge_below_the_valence_band_top_eV": 1.15, "other_spins_edge_above_the_conduction_band_bottom_eV": 0.43, "top_and_bottom_have_opposite_spins": true}, "ground_state": {"method": "r²SCAN+U", "program": "our DFT code", "energy_above_hull_meV_per_atom": 7, "magnetic_order": "ferrimagnetic"}, "notes_on_the_results": {"notes": ["The highest energy at which Ba 5p holds most of the states is −11.66 eV, and the next band begins 3.40 eV above that.", "The remaining notes are on the crystal's structure and ground state.", "The crystal lies 7 meV per atom above another structure of this formula, one from our own calculations in space group Fm-3m.", "The crystal has moments on Os, which has no U, and in our tests on such compounds the gap in r²SCAN+U was typically a third of HSE06's."]}, "run_times": {"this_property": ["Our DFT code, r²SCAN+U single point with density of states, 2 runs (20 atoms, 5×5×5 k-mesh, 11×11×11 k-mesh for the density of states, spin-polarised): 53 s to 2.6 min each on 16 vCPUs.", "Of these, the runs added for the analysis of the shells (methods run: r²SCAN+U) used 41 vCPU-minutes.", "Of these, the runs added for the analysis of the band edges (methods run: r²SCAN+U) used 14 vCPU-minutes.", "A calculation may also rest on runs that weren't added for it."]}}